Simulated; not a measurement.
{"formula": "Y2CoPt3Ge4", "space_group": "P-4m2", "property": "altermagnetism and spin splitting", "method": {"name": "r²SCAN", "program": "dft", "known_error": "Its classing of a given order agreed with a second analysis for all 137 antiferromagnets in our tests, so it is as sure as the calculated order and structure."}, "notes": ["In the calculated order, spins are opposed in all of the Co–Co pairs at 4.17 Å and in none at 5.89 Å. The real crystal's pattern can be another.", "The values leave out spin–orbit coupling.", "The remaining notes are on the crystal's structure and ground state.", "r²SCAN puts the magnetic metals Cr, Fe and Co too low in energy beside many of their compounds, so one that has been made can seem unstable, most of all where that element is among its competing phases.", "r²SCAN can give a metal moments that are too large, or that the real one lacks, and can choose the wrong order."], "values": {"is_altermagnet": false, "largest_spin_moment_within_a_sphere_μB": 1.48}, "structure": {"cell": {"a": 4.168, "c": 10.313}, "sites": [["Y", "2g", 0, 0.5, 0.2394], ["Co", "1a", 0, 0, 0], ["Pt", "1b", 0.5, 0.5, 0], ["Pt", "2g", 0, 0.5, 0.6352], ["Ge", "1c", 0.5, 0.5, 0.5], ["Ge", "1d", 0, 0, 0.5], ["Ge", "2g", 0, 0.5, 0.8727]], "relaxed_in": "r²SCAN", "starting_structure": "a calculated one from the Alexandria database"}, "ground_state": {"method": "r²SCAN", "program": "dft", "energy_above_hull_meV_per_atom": 13, "magnetic_order": "antiferromagnetic"}, "notes_on_the_results": {"notes": ["It isn't an altermagnet, since a translation takes one spin's atoms to the other's, which makes the two spins' bands the same at every k-point. None of the orders that were searched is one."]}}